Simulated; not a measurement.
{"material": "amorphous SiO₂/largely crystalline HfO₂ with an oxide layer of Ho, at 3.6×10¹⁴ cations/cm²", "family": "thinner and thicker dipole layers between amorphous silica and largely crystalline hafnia", "design": {"dopant": "Ho", "codopant": null, "share": 50, "cations": 4}, "added_cations_1e14_per_cm2": {"Ho": 3.63}, "method": "Learned potentials made this structure. NEP89 quenched the two films, and PET-MAD relaxed them, and then, with every mass set to 25 u, melted the middle of the stack at 5000 K, held it at 3200 K for 4.5 ps, cooled it to 1400 K in 9 ps and then to 100 K, and relaxed it. r²SCAN in our DFT code at 500 eV (PAW, Γ point, dipole correction) then relaxed it for up to 12 steps, towards 0.12 eV/Å. Atoms tagged 0 stayed where the potentials put them, and those tagged 2 moved as one body. The undoped stacks' and crystalline oxides' values were calculated beforehand in our DFT code, with the same PAW files. A threshold shift is the vacuum step of a blank, which is the same stack with a layer of HfO₂, less this stack's. The learned potential is poor for open 4f shells, so it melted Y in place of Ho, and only the DFT relaxation tells the two apart. There Ho is trivalent, with its 4f electrons held in the core, so their levels are left out of the gap. The blank's layer has as many cations as this one. What HSE06 adds to the blank is taken from a blank with eight. No cell was tested for whether bonds still join the silica to the hafnia.", "check_against_measurements": "At this dose the method failed its check. With La, Al and Y, mean shifts from the blank were 0.165 V off, where predicting no shift gives 0.166, though the three came out in the measured order. From the stack with no layer, which wasn't the check's zero, they were 0.05 V off. The measured values were interpolated or scaled from other doses, and the other elements and quantities are unchecked at this one. No measured shift was compared for Ho.", "limits": "There is no silicon channel, gate metal or fixed charge, and the layer was put at the interface by hand. The potentials have no explicit long-range electrostatics. PET-MAD's energies favour large dipoles more than r²SCAN's do, so it probably exaggerates differences between layers. The slab's free faces can set its gap. The melt's height is fixed by an assumed volume for each oxide, which the added thickness mostly repeats.", "note": "This is one small glass. Its step scatters from glass to glass by 0.6 to 1.2 V, depending on the layer, so only the mean of many is a prediction. A state's shares are as our DFT code divides it among the atoms, and another division would give other shares.", "caution": "Some of these results are doubtful; see the notes after them.", "zero_of_the_shifts": "The blank only adds HfO₂ to HfO₂, which should shift nothing, yet its vacuum step lies 0.21 ± 0.05 V from that of the stack with no layer, for an unknown cause. So the zero of these shifts is unsure by about that much, and those from the blank were mostly more negative than the measured ones. This layer's mean shift is negative from the blank and positive from the stack with no layer, so the calculation doesn't show which way it moves a threshold.", "threshold_shift_of_all_cells_V": {"mean": -0.063, "standard_error": 0.062, "cells": 128, "mean_from_the_stack_with_no_layer": 0.15}, "r2SCAN": {"vacuum_step_hafnia_less_silica_eV": -1.481, "slab_gap_eV": 4.404, "highest_filled_state_shares": {"O": 0.93, "Si": 0.0, "Hf": 0.04, "Ho": 0.02}, "lowest_empty_state_shares": {"O": 0.4, "Si": 0.0, "Hf": 0.6, "Ho": 0.0}, "threshold_shift_V": 0.078, "largest_force_left_eV_per_angstrom": 0.054, "dopants": {"Ho": {"effective_coordination_number": 5.45, "oxygen_bond_angstrom": 2.248, "share_of_its_oxygens_on_Si": 0.33, "share_of_its_oxygens_on_Hf": 0.86}}, "Si_O_Si_bridges": 42, "oxygens_on_one_Si": 12, "O_O_bonds": 0}, "structure_from_the_learned_potentials": {"cell_angstrom": [10.5, 10.5, 28.0], "elements": "O O O Si O Si Si Si Si O O O Si O O Si O O Si O Si O O Si O Si O Si O Si O O O O O Si O O Si O Si O O O O O O Si O O O O O O O Si O Si Si Si Si O Si O O O O O Si O O O O Hf O Hf Hf O O O O O O O O O Hf Hf O O O Hf O Hf O O O O Hf O Hf O O O Hf O Hf Hf O O O O Hf Hf Hf O Hf Hf O Hf O O O Hf Hf Hf O O O Hf O Hf O O O O O O O O Hf O O O O Ho Ho O Ho Ho O O O O", "tags": "1010011110010111110000110000100011111101010100100001000111101011010101002212212212222111212111222221221121112122122111121111221212211121211112221111111111", "positions_angstrom": [[4.284, 9.853, 8.846], [8.64, 5.703, 7.749], [1.607, 1.703, 9.975], [5.654, 4.928, 6.939], [6.681, 10.021, 9.049], [5.441, 0.497, 9.04], [0.502, 4.126, 12.219], [3.987, 6.511, 11.016], [1.722, 4.9, 9.483], [6.353, 4.644, 8.386], [8.553, 8.902, 7.631], [2.205, 0.359, 12.175], [1.719, 0.686, 8.73], [9.762, 7.354, 14.511], [6.663, 8.012, 12.417], [9.005, 0.108, 11.674], [1.85, 9.711, 9.376], [10.137, 1.237, 11.571], [2.967, 1.622, 6.161], [2.766, 3.223, 5.85], [8.082, 9.222, 9.128], [2.188, 3.916, 8.219], [7.711, 7.77, 9.89], [1.234, 1.479, 11.543], [8.873, 7.211, 5.602], [7.969, 4.474, 8.596], [9.904, 9.843, 5.59], [2.728, 4.519, 6.804], [9.387, 3.815, 12.411], [0.227, 0.651, 6.131], [0.451, 7.987, 6.972], [4.494, 1.259, 5.668], [6.792, 3.209, 11.924], [9.071, 9.929, 10.187], [7.66, 5.8, 11.947], [3.135, 8.754, 9.225], [8.394, 4.276, 10.088], [7.509, 0.702, 11.939], [8.563, 2.838, 6.208], [9.558, 8.5, 18.61], [8.208, 5.837, 6.178], [5.381, 1.297, 10.464], [2.876, 1.287, 7.755], [5.067, 1.541, 13.02], [8.455, 3.114, 7.822], [5.592, 3.574, 6.074], [3.078, 5.439, 10.214], [9.53, 8.482, 6.418], [0.432, 0.506, 7.747], [6.58, 5.996, 6.131], [1.726, 0.815, 5.469], [3.468, 8.02, 10.635], [4.114, 5.325, 7.065], [0.811, 6.047, 8.758], [7.326, 1.817, 5.793], [6.884, 7.112, 11.13], [6.479, 3.329, 16.546], [6.414, 10.013, 15.249], [4.172, 5.656, 14.094], [1.43, 6.865, 7.506], [6.204, 1.67, 11.829], [1.761, 5.754, 6.355], [8.04, 4.227, 11.644], [0.734, 4.376, 10.627], [8.563, 4.352, 5.522], [5.529, 6.432, 10.522], [5.712, 1.647, 7.906], [3.926, 6.302, 12.616], [5.797, 2.002, 6.336], [9.49, 9.731, 12.948], [2.737, 7.598, 8.136], [9.898, 2.016, 5.827], [8.128, 3.131, 20.718], [9.602, 10.13, 22.102], [6.78, 8.405, 18.858], [9.604, 3.13, 22.102], [1.765, 8.38, 20.999], [4.893, 9.578, 14.82], [0.398, 4.878, 22.47], [2.878, 6.63, 20.715], [1.581, 1.418, 18.84], [5.599, 6.632, 20.521], [8.457, 1.381, 22.531], [3.206, 4.88, 22.529], [8.126, 6.633, 20.718], [4.131, 4.818, 18.593], [5.249, 3.273, 18.37], [2.875, 8.326, 16.151], [0.397, 8.381, 22.473], [8.541, 5.021, 15.026], [5.598, 10.13, 20.521], [5.383, 10.147, 18.498], [6.771, 4.818, 18.768], [0.397, 6.822, 18.426], [0.351, 3.129, 20.514], [5.646, 1.38, 22.478], [2.88, 3.13, 20.714], [8.457, 8.382, 22.531], [4.352, 3.129, 22.105], [6.78, 6.766, 16.64], [7.015, 1.381, 21.006], [3.204, 1.381, 22.528], [1.345, 7.107, 16.561], [3.496, 4.187, 14.244], [7.016, 4.881, 21.004], [1.902, 10.176, 16.857], [7.771, 4.94, 16.857], [0.37, 10.079, 18.297], [0.349, 10.129, 20.515], [3.304, 1.446, 14.956], [0.349, 6.631, 20.516], [8.458, 4.883, 22.53], [8.092, 8.289, 17.219], [7.013, 8.382, 21.008], [1.767, 4.879, 20.999], [4.245, 8.609, 17.665], [4.975, 3.017, 14.884], [3.513, 0.105, 13.627], [9.649, 9.707, 16.371], [4.349, 10.13, 22.105], [2.033, 9.214, 14.434], [4.078, 3.063, 16.637], [5.728, 5.14, 14.368], [0.211, 3.011, 18.396], [1.766, 1.381, 20.998], [9.602, 6.631, 22.102], [1.604, 8.396, 18.914], [5.646, 4.88, 22.475], [1.405, 2.792, 12.471], [4.349, 6.629, 22.105], [5.601, 3.129, 20.52], [10.396, 9.14, 14.572], [1.004, 4.912, 18.79], [9.054, 3.515, 17.417], [3.204, 8.38, 22.527], [6.685, 10.008, 16.933], [0.397, 1.381, 22.47], [6.702, 1.392, 18.822], [9.265, 6.386, 17.281], [7.51, 8.834, 15.022], [2.643, 1.621, 16.949], [2.877, 10.131, 20.715], [8.126, 10.131, 20.718], [5.645, 8.38, 22.48], [1.196, 2.943, 16.674], [0.172, 5.502, 15.222], [5.223, 6.609, 18.345], [3.754, 6.786, 15.201], [7.425, 6.79, 14.104], [7.933, 1.566, 17.011], [9.622, 1.162, 18.314], [6.74, 1.085, 15.035], [4.196, 1.222, 18.283], [0.88, 5.248, 13.272]]}, "structure_after_r2SCAN": {"cell_angstrom": [10.5, 10.5, 28.0], "elements": "O O O Si O Si Si Si Si O O O Si O O Si O O Si O Si O O Si O Si O Si O Si O O O O O Si O O Si O Si O O O O O O Si O O O O O O O Si O Si Si Si Si O Si O O O O O Si O O O O Hf O Hf Hf O O O O O O O O O Hf Hf O O O Hf O Hf O O O O Hf O Hf O O O Hf O Hf Hf O O O O Hf Hf Hf O Hf Hf O Hf O O O Hf Hf Hf O O O Hf O Hf O O O O O O O O Hf O O O O Ho Ho O Ho Ho O O O O", "tags": "1010011110010111110000110000100011111101010100100001000111101011010101002212212212222111212111222221221121112122122111121111221212211121211112221111111111", "positions_angstrom": [[4.288, 9.843, 8.797], [8.64, 5.703, 7.749], [1.595, 1.739, 9.942], [5.654, 4.928, 6.939], [6.681, 10.021, 9.049], [5.436, 0.489, 9.013], [0.462, 4.169, 12.198], [3.967, 6.541, 10.992], [1.711, 4.894, 9.48], [6.353, 4.644, 8.386], [8.553, 8.902, 7.631], [2.064, 0.383, 12.124], [1.719, 0.686, 8.73], [9.657, 7.452, 14.353], [6.604, 8.073, 12.316], [8.969, 0.192, 11.625], [1.856, 9.722, 9.384], [10.042, 1.365, 11.435], [2.967, 1.622, 6.161], [2.766, 3.223, 5.85], [8.082, 9.222, 9.128], [2.188, 3.916, 8.219], [7.703, 7.755, 9.839], [1.148, 1.543, 11.49], [8.873, 7.211, 5.602], [7.969, 4.474, 8.596], [9.904, 9.843, 5.59], [2.728, 4.519, 6.804], [9.347, 3.88, 12.424], [0.227, 0.651, 6.131], [0.451, 7.987, 6.972], [4.494, 1.259, 5.668], [6.75, 3.25, 11.915], [9.062, 9.913, 10.196], [7.612, 5.844, 11.91], [3.134, 8.764, 9.202], [8.378, 4.277, 10.09], [7.46, 0.743, 11.883], [8.563, 2.838, 6.208], [9.464, 8.618, 18.456], [8.208, 5.837, 6.178], [5.35, 1.327, 10.407], [2.876, 1.287, 7.755], [4.994, 1.572, 12.908], [8.455, 3.114, 7.822], [5.592, 3.574, 6.074], [3.045, 5.448, 10.238], [9.53, 8.482, 6.418], [0.432, 0.506, 7.747], [6.58, 5.996, 6.131], [1.726, 0.815, 5.469], [3.467, 8.05, 10.614], [4.114, 5.325, 7.065], [0.811, 6.047, 8.758], [7.326, 1.817, 5.793], [6.845, 7.131, 11.065], [6.405, 3.406, 16.398], [6.329, 10.114, 15.115], [4.15, 5.704, 14.04], [1.43, 6.865, 7.506], [6.164, 1.714, 11.763], [1.761, 5.754, 6.355], [8.004, 4.27, 11.642], [0.697, 4.368, 10.601], [8.563, 4.352, 5.522], [5.498, 6.43, 10.47], [5.712, 1.647, 7.906], [3.92, 6.419, 12.597], [5.797, 2.002, 6.336], [9.506, 9.894, 12.925], [2.737, 7.598, 8.136], [9.898, 2.016, 5.827], [8.023, 3.263, 20.534], [9.497, 10.262, 21.918], [6.687, 8.526, 18.689], [9.499, 3.262, 21.918], [1.66, 8.512, 20.815], [4.813, 9.636, 14.725], [0.293, 5.01, 22.286], [2.773, 6.762, 20.531], [1.49, 1.542, 18.656], [5.494, 6.764, 20.337], [8.352, 1.513, 22.347], [3.1, 5.012, 22.345], [8.021, 6.765, 20.534], [4.056, 4.949, 18.386], [5.152, 3.39, 18.194], [2.812, 8.402, 16.024], [0.292, 8.513, 22.289], [8.464, 5.127, 14.879], [5.493, 10.262, 20.337], [5.288, 10.269, 18.329], [6.675, 4.952, 18.593], [0.299, 6.949, 18.245], [0.246, 3.261, 20.33], [5.541, 1.512, 22.294], [2.775, 3.262, 20.53], [8.352, 8.514, 22.347], [4.247, 3.261, 21.921], [6.699, 6.887, 16.479], [6.91, 1.514, 20.822], [3.099, 1.513, 22.344], [1.195, 7.268, 16.354], [3.515, 4.213, 14.048], [6.912, 5.013, 20.82], [1.785, 10.282, 16.66], [7.665, 5.042, 16.688], [0.268, 10.205, 18.112], [0.244, 10.261, 20.331], [3.251, 1.476, 14.823], [0.244, 6.763, 20.332], [8.353, 5.015, 22.346], [8.003, 8.404, 17.069], [6.908, 8.514, 20.824], [1.662, 5.011, 20.815], [4.171, 8.72, 17.53], [4.95, 3.039, 14.747], [3.454, 0.143, 13.49], [9.566, 9.814, 16.227], [4.244, 10.262, 21.921], [2.022, 9.238, 14.297], [3.994, 3.155, 16.464], [5.711, 5.236, 14.324], [0.128, 3.139, 18.206], [1.661, 1.513, 20.814], [9.497, 6.763, 21.918], [1.515, 8.519, 18.722], [5.541, 5.012, 22.291], [1.328, 2.817, 12.47], [4.244, 6.761, 21.921], [5.496, 3.262, 20.336], [10.398, 9.196, 14.495], [0.919, 5.042, 18.604], [8.963, 3.638, 17.253], [3.099, 8.512, 22.343], [6.611, 10.139, 16.786], [0.292, 1.513, 22.286], [6.616, 1.523, 18.648], [9.163, 6.496, 17.125], [7.427, 8.945, 14.891], [2.547, 1.727, 16.766], [2.772, 10.263, 20.531], [8.021, 10.263, 20.534], [5.54, 8.512, 22.296], [1.108, 3.057, 16.486], [0.053, 5.623, 15.096], [5.16, 6.729, 18.166], [3.687, 6.787, 15.184], [7.356, 6.901, 14.012], [7.844, 1.686, 16.862], [9.535, 1.292, 18.134], [6.617, 1.196, 14.901], [4.098, 1.326, 18.108], [0.868, 5.322, 13.204]]}, "notes_on_the_results": {"known_limit": "Where our DFT code holds a lanthanide's 4f shell in the core, it uses pslibrary's PAW files with an added f projector. That projector was set by agreement with VASP, so a repeat in VASP isn't wholly independent. "}, "run_times": ["melt and quench of 2 cells with the learned potential PET-MAD, 64 runs (154 atoms): 1,901 to 5,498 s each on 4 vCPUs (AMD EPYC, Intel Xeon).", "r²SCAN relaxation in our DFT code, 128 runs (154 atoms): 103 to 530 s each on 16 vCPUs (AMD EPYC, Intel Xeon).", "HSE06 single point in our DFT code, 4 runs (154 atoms): 610 to 1,066 s each on 16 vCPUs (AMD EPYC, Intel Xeon)."]}